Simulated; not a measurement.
{"formula": "Ga8SbAs7", "space_group": "F-43m", "property": "point defect", "of": {"defect": "C on Sb's site"}, "method": {"name": "r²SCAN supercell at one k-point, searched from several starting structures in PBEsol, corrected for its size, and set against HSE06's band edges, with the energies of the states that are stable or nearly so from a larger supercell of 128 atoms", "program": "VASP 6.6.1, with our DFT code for the band edges and the permittivity, and pydefect 0.10.1 for the correction", "known_error": "Twenty-four acceptors' levels were 0.26 eV from measured ones on average, and mostly too deep; formation energies were 0.5 eV off for Schottky and Frenkel pairs, nearly all in halides, and a like calculation of neutral oxygen vacancies was 0.8 eV off; those tests had no larger supercell, with which 21 acceptors' error fell from 0.22 to 0.16 eV."}, "notes": ["Only the nearest neighbours are listed, so longer bonds may be left out.", "The remaining notes are on the crystal's structure and ground state.", "With spin–orbit coupling a gap in r²SCAN is usually too narrow, so it needn't be nearer the real one than the gap without."], "caution": "Some of these results are doubtful; see the notes after them.", "values": {"host_band_gap_eV": 0.91, "stable_charges": [0, -1], "transition_levels": [{"charges": "0/-1", "above_valence_band_eV": 0.03, "below_conduction_band_eV": 0.88, "kind": "shallow acceptor"}], "formation_energy_with_fermi_level_at_valence_band_top_eV": {"0": 1.49, "-1": 1.52}, "formation_energy_with_fermi_level_in_mid_gap_eV": 1.07, "growth_for_these_energies": {"favours_the_defect": "most", "chemical_potentials_from_elements_at_0_K_eV": {"C": 0.0, "Sb": -0.47}, "in_equilibrium_with": ["the phases into which the crystal would decompose, in its place", "elemental C", "elemental Ga", "solid GaAs from the Materials Project"]}}, "structure": {"cell": {"a": 11.455}, "sites": [["Ga", "16e", 0.1295, 0.1295, 0.1295], ["Ga", "16e", 0.6247, 0.6247, 0.6247], ["Sb", "4a", 0, 0, 0], ["As", "4b", 0.5, 0.5, 0.5], ["As", "24g", 0.0001, 0.25, 0.25]], "relaxed_in": "r²SCAN", "starting_structure": "an ordered model of a disordered alloy, made by putting other elements into a structure from the Materials Project or the Crystallography Open Database and relaxing it with the learned potential PET-OMat"}, "ground_state": {"method": "r²SCAN", "program": "our DFT code", "energy_above_hull_meV_per_atom": 18, "magnetic_order": "none"}, "notes_on_the_results": {"notes": ["Charges from +1 to −1 were calculated, in a supercell of 64 atoms whose images lie 11.5 Å apart. There, at one mean-value k-point, away from Γ, VASP relaxed nine defect structures with PBEsol, and then, with r²SCAN, the best at each charge that the defect held. A relaxation stops, often at its first step in the second functional, once it is predicted to gain under 4 meV more in the first or 8 meV in the second, and that gain is counted. One that runs out of steps may have up to 50 meV left. The size correction (after Kumagai and Oba) uses a static permittivity of 13.2, from our DFT code's perturbation theory with r²SCAN. That functional gives this crystal a direct gap of only 0.55 eV, so the permittivity is a rough one, from a coarse k-mesh that avoids the points of high symmetry.", "Aligned by the mean electrostatic potential, HSE06's valence-band top lies 0.16 eV below r²SCAN's, and its conduction-band bottom 0.23 eV above r²SCAN's, whose gap is 0.53 eV with the supercell's settings. These values leave out spin–orbit coupling, which narrows the ground state's gap by 0.14 eV. Unless it is said below, a deep level stays put while those edges move, so its depth changes by that edge's shift.", "With r²SCAN, VASP also relaxed the states that are stable or nearly so in a larger supercell, of 128 atoms whose images lie 16.2 Å apart, and corrected them likewise. That changed their energies by −0.09 eV at −1. The results include those changes, while the structures and any other state's energy are the first cell's. Counting from the valence-band top, the first cell alone gave (0/−1) shallow, about 0.03 eV from the valence-band top by a hydrogen-like model.", "The level (0/−1) is shallow: no deeper state of its hole was found by a search that began in PBEsol, and a hydrogen-like model with a calculated band mass of 0.39 free-electron masses binds it by roughly 0.03 eV.", "At a charge of −1, it has 4 Ga at 2.05 Å, where Sb had 4 Ga at 2.57 Å.", "These energies put the crystal 18 meV per atom above its competing phases of other formulas, which is within the functional's error, so it is taken as level with them, which narrows the chemical potentials' range or fixes them.", "With the Fermi level at the valence-band top, the formation energy is 3.80 eV at a charge of +1. By these runs that charge is never stable, and in a larger cell the defect may not keep it.", "The remaining notes are on the crystal's structure and ground state.", "Without spin–orbit coupling, a narrow gap in r²SCAN of a compound of Sb, Te, Hg or Tl can be too wide as well as too narrow."]}, "run_times": {"this_property": ["Our DFT code, r²SCAN single point (16 atoms, 3×3×3 k-mesh): 9 s on 4 vCPUs (Intel Xeon Platinum 8488C).", "Our DFT code, HSE06 single point (16 atoms, 4×4×4 k-mesh): 40 s on 16 vCPUs (AMD EPYC).", "Our DFT code, r²SCAN single point with band energies (16 atoms, 4×4×4 k-mesh, bands at 4 k-points): 15 s on 4 vCPUs (Intel Xeon 6975P-C).", "Our DFT code, r²SCAN DFPT permittivity and Born charges with their ground state (16 atoms, 3×3×3 k-mesh): 7.4 min on 4 vCPUs (Intel Xeon Platinum 8175M).", "Our DFT code, r²SCAN DFPT Γ-point phonons with their ground state (16 atoms, 3×3×3 k-mesh): 15 min on 16 vCPUs (AMD EPYC).", "pydefect, finite-size charge corrections, 9 runs: 2 to 4 s each on 4 vCPUs (AMD EPYC), summing to 20 s.", "Its runs, timed or not, include those on the perfect crystal, and any on an element, but not those behind its hull of competing phases."]}}